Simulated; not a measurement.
{"formula": "Sc3Co2Ge3", "space_group": "Cmcm", "property": "vacancy", "of": {"defect": "Sc vacancy", "site": ["Sc", "4c", 0, 0.1429, 0.25], "charge": 0}, "method": {"name": "r²SCAN supercell, relaxed in a fixed cell", "program": "dft", "known_error": "In 25 pure metals the vacancy's energy was 0.3 eV from the measured one on average and up to 1.1 eV off; no alloy or metallic compound was checked, and of magnetic compounds only two oxides, whose O vacancies were 0.3 and 0.9 eV too high."}, "notes": ["It is in an antiferromagnetic supercell of 96 atoms that repeats every 10.0 Å.", "In the compound the chemical potential of Sc is at most its element's, and wherever it is lower, the vacancy costs less by as much.", "An element's sites are numbered in the order in which the structure lists them.", "The remaining notes are on the crystal's structure and ground state.", "r²SCAN puts the magnetic metals Cr, Fe and Co too low in energy beside many of their compounds, so one that has been made can seem unstable, most of all where that element is among its competing phases.", "r²SCAN can give a metal moments that are too large, or that the real one lacks, and can choose the wrong order."], "structure": {"cell": {"a": 4.029, "b": 9.962, "c": 13.129}, "sites": [["Sc", "4c", 0, 0.1429, 0.25], ["Sc", "8f", 0, 0.4179, 0.1108], ["Co", "8f", 0, 0.2873, 0.5874], ["Ge", "4c", 0, 0.8413, 0.25], ["Ge", "8f", 0, 0.116, 0.0429]], "relaxed_in": "r²SCAN", "starting_structure": "a measured one from the Crystallography Open Database"}, "values": {"formation_energy_with_its_atom_put_in_its_element_eV": 3.17, "the_same_with_no_atom_moved_eV": 3.37, "element_as": "hcp Sc (space group P6_3/mmc, ferromagnetic in r²SCAN, unlike the real metal; the moments lower that metal by about 40 meV per Sc atom)", "change_of_net_moment_muB": 0.7}, "ground_state": {"method": "r²SCAN", "program": "dft", "energy_above_hull_meV_per_atom": 12, "magnetic_order": "antiferromagnetic"}, "notes_on_the_results": {"notes": ["Of the sites that DFT relaxed, the cheapest is Sc1.", "Relaxing moves the nearest atoms: 5 Ge by between 0.15 Å inwards and 0.16 Å outwards; 4 Co by 0.03 Å outwards.", "A learned potential (PET-OMat) finds the crystal itself ready to distort, which may be its own error, so DFT started from the undistorted crystal. Other minima weren't looked for, and one may be lower. Also relaxed: Sc2, 0.40 eV higher (its largest move is Co's 0.19 Å). That comparison is only on the relaxation's coarser k-points."]}, "run_times": {"this_property": ["The learned potential PET-OMat, relaxations of a supercell with a vacancy (95 atoms, 2 defect positions): 68 s on 16 vCPUs (Intel Xeon).", "r²SCAN relaxation in a fixed cell, 3 runs (12 k-points, spin-polarised): from 4.1 min (95 atoms, 5 steps) to 20 min (95 atoms, 8 steps) on 16 vCPUs (Intel Xeon), summing to 28 min.", "r²SCAN single point, 4 runs (spin-polarised): from 26 s (32 atoms, 36 k-points) to 13 min (95 atoms, 96 k-points) on 16 vCPUs, summing to 19 min.", "Together these used 13 vCPU-hours.", "Its runs, timed or not, include those on the perfect crystal, but not any shared ones behind its element's energy."]}}